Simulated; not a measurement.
{"formula": "Pd3B", "space_group": "Imm2", "property": "electric field gradients and quadrupole couplings", "method": {"name": "r²SCAN", "program": "our DFT code", "known_error": "In our tests on 74 crystals, 83 quadrupole couplings of various elements lay typically 10% from the measured ones, and within 25% four times in five, though small ones can be far off."}, "notes": ["The gradients are for atoms at rest. Vzz is the tensor's principal value of largest size. A coupling is the size of eQVzz/h, for the isotope's tabulated quadrupole moment Q (Stone, IAEA, INDC(NDS)-0833, 2021). A site's number counts its element's sites in the structure's order."], "caution": "Some of these results are doubtful; see the notes after them.", "values": {"sites": {"Pd1": {"Vzz_1e21_V_per_m2": -5.04, "asymmetry": 0.58, "isotope": "105Pd", "quadrupole_coupling_size_MHz": 80.4, "highest_NQR_line_MHz": 22.8}, "Pd2": {"Vzz_1e21_V_per_m2": -1.8, "asymmetry": 0.98, "isotope": "105Pd", "quadrupole_coupling_size_MHz": 28.7, "highest_NQR_line_MHz": 7.62}, "B": {"Vzz_1e21_V_per_m2": -0.33, "asymmetry": 0.12, "Vzz_axis": "along a", "isotope": "11B", "quadrupole_coupling_size_MHz": 0.324, "highest_NQR_line_MHz": 0.163}}}, "structure": {"cell": {"a": 2.833, "b": 7.741, "c": 4.778}, "sites": [["Pd", "2a", 0, 0, 0], ["Pd", "4d", 0, 0.1813, 0.4999], ["B", "2b", 0, 0.5, 0.1677]], "relaxed_in": "r²SCAN", "starting_structure": "a calculated one from the Alexandria database"}, "ground_state": {"method": "r²SCAN", "program": "our DFT code", "energy_above_hull_meV_per_atom": 43, "magnetic_order": "none"}, "notes_on_the_results": {"notes": ["By Löwdin's projections, B's p orbital along the axis of Vzz holds 0.79 electrons, and the two across it 0.78 each on average. These counts move charge from anions to cations, so they compare only between sites with like neighbours, and to about 0.03 electron. In our tests an imbalance of under 0.2 electron followed the gradient poorly.", "The gradient at Pd1 and Pd2 is what is left of large parts that cancel. In our repeats of gradients over 0.3 × 10²¹ V/m² that passed our other checks, our DFT code's and VASP's sizes differed by over a quarter at 3 of 36 sites of Pd and 12 of 55 of Pt.", "At Pd1 and Pd2, a coarser mesh of k-points may change the gradient by up to a quarter, or by 0.04 × 10²¹ V/m² where it is small.", "Where the asymmetry is near 1, Vzz's sign and axis say little.", "The remaining notes are on the crystal's structure and ground state.", "The crystal lies 43 meV per atom above another structure of this formula, a measured one (COD 1511295) in space group Pnma."]}, "run_times": {"this_property": ["Our DFT code, r²SCAN single point with electric field gradients, 2 runs (4 atoms): 17 s (8,232 k-points) and 32 s (19,200 k-points) on 16 vCPUs (AMD EPYC).", "Our DFT code, r²SCAN single point (4 atoms, 4,608 k-points): 37 s on 4 vCPUs (AMD EPYC).", "Together these used 16 vCPU-minutes."]}}